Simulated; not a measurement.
{"step": "H2O* + O* → 2 OH*", "face": "Ti₅Si₃(0001)", "about": "Part of a network of reactions for the thermal atomic layer deposition of Ti5Si3 on itself. The slab was cut from the crystal at rev-vdW-DF2's lattice (a = 7.444, c = 5.105 Å), and is 7.7 Å thick, with its lowest 53% of atoms held and Si and Ti outermost. In rev-vdW-DF2 it had the lowest surface energy of 13 endings of 3 low-index faces that aren't polar, each in its smallest cell, at chemical potentials midway between those of the film's equilibria with its two neighbouring solids. It's a magnet in rev-vdW-DF2, with up to 0.3 μB on an atom, and the learned potentials that proposed its structures take no spin. In rev-vdW-DF2's tests of this slab with Cl, CO and an adatom, a finer k-mesh than the energies' moved an energy of adsorption by up to 0.005 eV (0.2%), and more held layers by 0.08 eV (3.8%), where the percentages are of those energies' mean size. The moments lie in the slab's held underside, and the calculated crystal has none. They vary by a few μB a cell with the method and the k-mesh, at little cost in energy. r²SCAN+rVV10 would make the clean slab a stronger magnet, and 10 meV an atom lower than without spin, but that state isn't used.", "method": "Plane-wave PAW DFT in our DFT code. rev-vdW-DF2 made the structures and vibrations, from starts that learned potentials proposed, and r²SCAN+rVV10, optB88-vdW and RPBE are single points on those structures. optB88-vdW is close kin to rev-vdW-DF2, so their agreement shows little, and RPBE has no dispersion, so it binds large fragments too weakly. A star marks what is adsorbed. Each fragment is alone in its cell on a clean face, where a film that grows is crowded and rough. Energies are electronic, with no zero-point energy unless they say so. The slab is Ti54Si36, with its lowest 48 atoms held, in a cell of 1.44 nm² by 22.5 Å, with a dipole correction. Its k-mesh is 2×2 shifted for structures and 3×3 shifted for energies, which are extrapolated from a Gaussian smearing of 0.2 eV. Each energy had a search for lower electronic states. rev-vdW-DF2's also tested for a magnet, and the other methods have spin only where it found one. Wavenumbers are with the slab held still, so by the reduced mass the stretch of a bond to one of its atoms is too low, by up to about half where that atom is much the lighter. Reactants and products are each at their lowest found, and apart, from runs that aren't among those timed here. Atoms count as bonded within 1.22 times the sum of their covalent radii plus 0.1 Å, and hollows of different stacking aren't told apart.", "search": "The learned potential PET-MAD began 18 scans and 40 guesses with the bonds half made, and refined the lowest, which it also tried at 24 other places. Another learned potential climbed from 32 copies of the lowest tops. DFT tried 1 of the lowest paths, and a lower one may exist. Moves between sites and conformers are taken to be faster than the step. One calculator jumped between all these structures, which is the likely cause of any warning on its trajectory's energy.", "known_errors": ["Against 15 barriers of small molecules on Ru, Rh, Ir and NiAl, derived from measurements (three are those of functionals that match molecular beams, one of them RPBE), the mean absolute error was 0.41 eV (46% of the mean size) in rev-vdW-DF2, 0.50 (55%) in r²SCAN+rVV10, 0.35 (39%) in optB88-vdW and 0.16 (18%) in RPBE. On average rev-vdW-DF2 put the 7 from the gas 0.56 eV (77%) too low, the 5 splittings on the surface 0.29 eV (31%) too low and the 3 recombinations 0.28 eV (22%) too high. In rev-vdW-DF2, 29 differences between them of over 0.2 eV (0.87 on average) were 58% off, and 86% had the right sign. So rev-vdW-DF2 missed our pass mark (0.2 eV and 25%, with differences under 50% off and 85% right in sign). RPBE met it. Trends between faces are barely tested. No measured case had a halogen, a precursor or a large ligand, or was on Mo or a silicide.", "A random 162 steps were searched again on PET-MAD alone, about three times as hard and from another seed. In rev-vdW-DF2 its top was over 0.1 eV lower (about 14% of a typical barrier) in 24, and that much higher in 11. Only 10 of the lower ones were converged saddles that lead to the products, and those were at most 0.5 eV lower.", "As a test of the program alone, VASP made r²SCAN+rVV10 single points on the same structures for 1099 steps of smaller fragments without spin. Its barriers differed from our DFT code's by a mean 0.004 eV (0.6% of their mean size), and by at most 0.03."], "outcome": "The top is a saddle that was converged on DFT's forces, with a negative curvature along its mode. DFT relaxations from its two sides gave the structures before and after it. Those could stop at 0.05 eV/Å, so either may be a shelf and no true minimum.", "top_above_the_reactants_eV": {"rev-vdW-DF2": 0.9, "r²SCAN+rVV10": 0.91, "optB88-vdW": 0.96, "RPBE": 0.63, "range": "0.33 eV, 39% of their mean size (0.06 eV without RPBE)"}, "reaction_energy_eV": {"rev-vdW-DF2": -0.35, "r²SCAN+rVV10": -0.41, "optB88-vdW": -0.3, "RPBE": -0.42, "range": "0.12 eV, 32% of their mean size (0.11 eV without RPBE)", "signs": "agree"}, "rates": {"about": "By transition-state theory, at kT/h over the highest in free energy of the top and the two sides, with no tunnelling, diffusion or count of equivalent paths. Where two fragments meet, a constant is per site, and is to be multiplied by both coverages. The adsorbate's atoms vibrate harmonically on a rigid slab, with imaginary modes and those under 50 cm⁻¹ raised to that, which understates the entropy of what is loosely bound.", "°C": [200, 300, 400], "forward": {"rev-vdW-DF2_zero_point_change_to_the_top_eV": -0.11, "rev-vdW-DF2_prefactor_over_the_top_at_300_°C_per_s": "9.6e+11", "log10_rate_constant_per_s": {"rev-vdW-DF2": [3.5, 5.0, 6.0], "r²SCAN+rVV10": [3.5, 5.0, 6.0], "optB88-vdW": [3.0, 4.5, 5.6], "RPBE": [6.4, 7.4, 8.1], "range": [3.4, 2.9, 2.5], "range_without_RPBE": [0.5, 0.5, 0.4]}}, "backward": {"rev-vdW-DF2_zero_point_change_to_the_top_eV": -0.1, "rev-vdW-DF2_prefactor_over_the_top_at_300_°C_per_s": "1.1e+13", "log10_rate_constant_per_s": {"rev-vdW-DF2": [0.7, 2.9, 4.4], "r²SCAN+rVV10": [0.1, 2.4, 4.0], "optB88-vdW": [0.7, 2.8, 4.4], "RPBE": [2.9, 4.6, 5.9], "range": [2.8, 2.2, 1.9], "range_without_RPBE": [0.6, 0.5, 0.4]}}}, "in_rev-vdW-DF2": {"apart": {"H2O*": "O to 1 Ti", "O*": "O to 6 Ti", "OH*": "O to 3 Ti"}, "along_the_path": {"before": {"eV_against_the_top_on_the_structures_mesh": -0.61, "parting_O1–H3_Å": 0.98, "forming_H3–O4_Å": 2.52, "bonded": "O to 1 Ti; O to 3 Ti"}, "top": {"eV_against_the_top_on_the_structures_mesh": 0.0, "parting_O1–H3_Å": 1.34, "forming_H3–O4_Å": 1.13, "bonded": "O to 1 Ti; H to 1 Ti; O to 3 Ti"}, "after": {"eV_against_the_top_on_the_structures_mesh": -0.1, "parting_O1–H3_Å": 1.85, "forming_H3–O4_Å": 0.99, "bonded": "O to 1 Ti; O to 3 Ti"}}, "at_the_top": {"bonds_to_the_slab_Å": {"O1–Ti(s)": [1.99], "H3–Ti(s)": [2.12], "O4–Ti(s)": [1.99, 1.99, 2.24]}, "own_bonds_Å": {"O1–H2": 0.97, "H3–O4": 1.13}, "bader_charge_e": -1.28, "bader_charges_e": {"O1": -1.18, "H2": 0.57, "H3": 0.61, "O4": -1.29}, "work_function_eV": {"clean": 4.54, "with_it": 4.41}, "d_band_centre_of_the_bonded_atoms_when_clean_eV": 0.95, "moment_of_the_cell_μB": {"clean": 2.07, "with_it": 2.61}, "largest_move_of_a_slab_atom_Å": 0.29, "wavenumbers_cm-1": "608i 125 201 323 385 417 512 570 756 1193 1597 3728", "structure_Å": "O1 0.00 0.00 2.03; H2 -0.68 -0.44 2.56; H3 -0.06 1.31 1.74; O4 0.00 2.09 0.93; Ti(s) 0.01 0.03 0.04; Ti(s) -1.52 2.75 -0.18; Ti(s) 1.52 2.74 -0.17"}}, "doubts": ["Some of these results are doubtful; see the notes after them."], "notes_on_the_results": {"doubts": ["H2O* has no spin in r²SCAN+rVV10, which would make the slab a stronger magnet. Its energy includes rev-vdW-DF2's change with spin less the clean slab's, of -0.01 eV.", "H2O* had the program's warning on its electronic state: unconfirmed state.", "O* has no spin in r²SCAN+rVV10, which would make the slab a stronger magnet. Its energy includes rev-vdW-DF2's change with spin less the clean slab's, of -0.02 eV.", "O* had the program's warning on its electronic state: unconfirmed state.", "O* has an atom of O sunk below the slab's outer ones, and lies 0.24 eV in rev-vdW-DF2 under its lowest pose without that. Sites under a face weren't sought, so another face's or fragment's may have been missed.", "OH* has no spin in r²SCAN+rVV10, which would make the slab a stronger magnet. Its energy includes rev-vdW-DF2's change with spin less the clean slab's, of -0.04 eV.", "OH* had the program's warning on its electronic state: unconfirmed state.", "The top has no spin in r²SCAN+rVV10, which would make the slab a stronger magnet. Its energy includes rev-vdW-DF2's change with spin less the clean slab's, of -0.02 eV.", "The top had the program's warning on its electronic state: changed order, unconfirmed state."]}, "run_times": ["a search for a fragment's poses with the learned potential PET-MAD (93 atoms): 292 s on 16 vCPUs (AMD EPYC).", "a search for a step's saddles with the learned potential PET-MAD (94 atoms): 1,844 s on 16 vCPUs (Intel Xeon).", "rev-vdW-DF2 search for a saddle and its ends in our DFT code, with the learned potential PET-MAD choosing the steps (94 atoms): 2,358 s on 16 vCPUs (Intel Xeon).", "rev-vdW-DF2 relaxation of a slab in our DFT code (90 atoms): 360 s on 16 vCPUs (AMD EPYC).", "rev-vdW-DF2 single point on a slab in our DFT code, with a search for lower electronic states, 5 runs (90 to 94 atoms): 110 to 2,087 s each on 16 vCPUs (AMD EPYC, Intel Xeon).", "r²SCAN+rVV10 single point on a slab in our DFT code, with a search for lower electronic states, 2 runs (90 to 94 atoms): 187 to 218 s each on 16 vCPUs (AMD EPYC, Intel Xeon).", "optB88-vdW single point on a slab in our DFT code, with a search for lower electronic states, 2 runs (90 to 94 atoms): 1,128 to 1,603 s each on 16 vCPUs (Intel Xeon).", "RPBE single point on a slab in our DFT code, with a search for lower electronic states, 2 runs (90 to 94 atoms): 799 to 1,381 s each on 16 vCPUs (AMD EPYC, Intel Xeon).", "searches for saddles and their ends with a learned potential, and not DFT (94 atoms): 24 s on one shared H100.", "rev-vdW-DF2 force constants of an adsorbate by finite differences in our DFT code (94 atoms): 3,142 s on 16 vCPUs (Intel Xeon)."]}